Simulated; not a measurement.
{"formula": "Pb4(BO3)2(SO4)", "space_group": "P2_1/c", "property": "an insulator's quasiparticle gap, as photoemission measures it", "method": {"name": "G₀W₀, starting from the crystal as relaxed in r²SCAN", "program": "dft", "settings": {"start": "HSE06"}, "as_run": ["G₀W₀ from HSE06, by the DFT code, on the structure that r²SCAN relaxed in the DFT code, with the screening's full dependence on frequency and without spin–orbit coupling or phonons."], "by_quantity": ["band gap, least direct gap: G₀W₀ from HSE06"], "in_general": "One step of many-body perturbation theory corrects a starting functional's band edges for screened exchange and correlation. Excitons, phonons and spin–orbit coupling, which usually lower absorption edges, are left out. Started from r²SCAN it averaged 0.1 eV above 24 simple solids' measured gaps, and started from HSE06 0.3, scattering by 0.2. From r²SCAN, shallow filled d levels left gaps too narrow, by 1.4 eV in CuCl and 0.5 in ZnO, probably partly because our basis is incomplete. The DFT code calculates the quasiparticle levels. Our own scripts extrapolate them in plane waves and k-points, interpolate the corrections onto the crystal's denser bands, and for heavy atoms may estimate spin–orbit coupling from its effect in r²SCAN."}, "notes": ["G₀W₀ from HSE06, by the DFT code, on the structure that r²SCAN relaxed in the DFT code, with the screening's full dependence on frequency and without spin–orbit coupling or phonons."], "values": {"band_gap_by_G₀W₀_from_HSE06_in_eV": 5.36, "least_direct_gap_by_G₀W₀_from_HSE06_in_eV": 5.5, "excess_of_the_least_direct_gap_over_the_band_gap_by_G₀W₀_from_HSE06_in_eV": 0.14}, "structure": {"cell": {"a": 6.983, "b": 15.913, "c": 9.572, "beta": 109.64}, "sites": [["Pb", "4e", 0.0023, 0.1816, 0.4241], ["Pb", "4e", 0.138, 0.062, 0.7944], ["Pb", "4e", 0.35, 0.0682, 0.2014], ["Pb", "4e", 0.4535, 0.6718, 0.9118], ["B", "4e", 0.2044, 0.2447, 0.2267], ["B", "4e", 0.267, 0.5025, 1.0003], ["S", "4e", 0.289, 0.6326, 0.5109], ["O", "4e", 0.0594, 0.2015, 0.7439], ["O", "4e", 0.0925, 0.5961, 0.5051], ["O", "4e", 0.1819, 0.5095, 0.8475], ["O", "4e", 0.2316, 0.0676, 0.5736], ["O", "4e", 0.257, 0.2445, 0.1014], ["O", "4e", 0.2835, 0.1828, 0.3337], ["O", "4e", 0.2983, 0.7236, 0.5514], ["O", "4e", 0.3173, 0.624, 0.3649], ["O", "4e", 0.3904, 0.5667, 0.0764], ["O", "4e", 0.4569, 0.5898, 0.6287]], "relaxed_in": "r²SCAN", "starting_structure": "a measured one from the Crystallography Open Database"}, "notes_on_the_results": {"notes": ["Band gap by G₀W₀: 5.36 eV, indirect, from the zone-boundary point k = (0, 0.5, 0.5) to Γ. The least direct gap is 5.50 eV, at Γ. Here k is in the reciprocal axes of the conventional cell.", "In HSE06, G₀W₀'s two edge states lie 4.21 eV apart. With bare exact exchange in place of HSE06's exchange and correlation they would lie 10.7 eV apart, so screening takes back 5.4 eV. The quasiparticles' weights Z are 0.81 at the top and 0.85 at the bottom.", "Convergence: 6 k-points, with the screening and the empty bands cut off at 100 eV, give an unconverged 4.88 eV. Extrapolating the mesh, from 3 and 6 points, changes that by −0.01 eV. Extrapolating the basis, by runs with harder PAW files and cutoffs of up to 260 eV on a coarser mesh, from r²SCAN, and by a remainder that is fitted to higher cutoffs in small cells, changes it by +0.49 eV. The numerical error is about ±0.09 eV, mostly from the basis.", "Spin–orbit coupling narrows r²SCAN's gap by 0.27 eV."], "on_the_method": {"caveats": ["The numerical error is about ±0.09 eV, mostly from the basis."], "uncertainty_of_the_calculation": {"band gap": "0.09 eV"}}}, "run_times": {"this_calculation": ["G₀W₀@HSE06 quasiparticle energies with their ground state, 2 runs (68 atoms, 2,531 bands, 100 eV screening cutoff): 51 s (3 k-points) and 3.6 min (6 k-points) on 60 vCPUs (AMD EPYC).", "G₀W₀@r²SCAN quasiparticle energies with their ground state (68 atoms, 2 k-points, 2,531 bands, 100 eV screening cutoff): 59 s on 16 vCPUs (AMD EPYC).", "G₀W₀@r²SCAN quasiparticle energies with their ground state, 3 runs (68 atoms, 2 k-points): from 71 s (2,767 bands, 105 eV screening cutoff) to 12 min (9,856 bands, 260 eV screening cutoff) on 60 vCPUs (AMD EPYC), summing to 17 min.", "r²SCAN single point with band energies (68 atoms, 12 k-points, bands at 3 k-points): 15 s on 16 vCPUs (AMD EPYC).", "r²SCAN+SOC single point with band energies (68 atoms, 12 k-points, with a search for the band edges over many further k-points): 2.9 min on 16 vCPUs (Intel Xeon).", "Together these used 23 vCPU-hours."]}}